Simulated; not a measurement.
{"formula": "CsMnCl3", "space_group": "R-3m", "property": "lattice thermal conductivity", "of": {"temperature_K": 600}, "method": {"name": "the phonons' Boltzmann equation with three-phonon, four-phonon and isotope scattering but none by spins, and wave-like tunnelling between branches, on forces from r²SCAN+U+rVV10", "program": "The DFT code, phono3py 4.13 and FourPhonon 1.3, with our own scripts for the force constants", "known_error": "In our tests near 300 K, some in PBEsol, crystals that were too anharmonic for this method or had imaginary modes came out at 0.3 to 4 times the measured value."}, "notes": ["The forces are those of the antiferromagnetic state that was calculated, at 0 K. Heat that the spins carry is left out, and so is their scattering of phonons. That scattering would lower the lattice's part, above all where the spins are disordered. In our test at 300 K, MnF₂, MnO and MnTe, and NiO and Fe₂O₃ with a U, came out at 0.7 to 1.4 times their measured conductivities, but Cr₂O₃ at 3.4 times.", "An element's sites are numbered in the order in which the structure lists them.", "Wavevectors q are in the reciprocal axes of the conventional cell.", "The remaining notes are on the crystal's structure and ground state.", "In our tests on five chlorides and bromides, the gap in r²SCAN with a U was up to 1.5 eV too narrow.", "r²SCAN+U+rVV10 can choose the wrong magnetic order, or give one to a crystal that really has none."], "caution": "Some of these results are doubtful; see the notes after them.", "values": {"conductivity_W_per_m_K": null}, "structure": {"cell": {"a": 7.239, "c": 27.267}, "sites": [["Cs", "3a", 0, 0, 0], ["Cs", "6c", 0, 0, 0.2196], ["Mn", "3b", 0, 0, 0.5], ["Mn", "6c", 0, 0, 0.3844], ["Cl", "9e", 0.5, 0, 0], ["Cl", "18h", 0.1596, 0.8404, 0.5571]], "relaxed_in": "r²SCAN+U+rVV10 (U = 1.7 eV on Mn)", "starting_structure": "a measured one from the Crystallography Open Database"}, "ground_state": {"method": "r²SCAN+U+rVV10", "program": "dft", "energy_above_hull_meV_per_atom": 0, "magnetic_order": "antiferromagnetic"}, "notes_on_the_results": {"notes": ["The conductivity isn't settled, since in displacements as large as thermal motion's at 600 K the cubic forces are 37.7% of the harmonic ones, and we trust force constants of the lattice at rest only up to 30%. The fitted force constants give no imaginary phonon.", "Its phonons' widths are on average 14.9% of their frequencies, where we trust this perturbation theory only up to 8%. The solution itself came to 0.49 W/(m K), as a mean over directions. That and the figures below may be far off, and count as no values. In our tests, crystals that were too anharmonic mostly came out at 0.4 to 0.9 times their measured conductivities, but CuI at 4 times. The force constants were fitted to the forces in 44 randomly displaced supercells, with Born charges found by perturbation theory with PBEsol+U, on the crystal as relaxed in that, with a U of 3.9 eV on Mn.", "By direction, the solution came to 0.43 W/(m K) in the plane of a and b, and 0.61 along c.", "The heat capacity is 1.49 MJ/(m³ K). In displacements as large as classical thermal motion's, the cubic forces are 38% of the harmonic ones. The strongest bonds set that figure, which says little of a loosely held atom. Over all the modes, most of which carry little heat, the phonons' widths are on average 14.9% of their frequencies. Four-phonon collisions make 23% of the scattering of those that carry the heat.", "Half of the heat is carried by phonons below 30 cm⁻¹, and nine tenths below 156, in a spectrum that reaches 299. Half is carried by free paths of over 4.3 nm, in modes that hold 0.92% of the heat capacity. Half is carried by phonons that are faster than 1.7 km/s, and half by those that live longer than 2.4 ps. These medians follow whichever modes still carry the heat, so more scattering can raise them.", "By frequency, in steps of 20 cm⁻¹ from zero, the shares of the heat are 22, 40, 11, 5, 5, 3, 2, 2, 4 and 3%, with 3% above 200. By branch, counted from the lowest at each wavevector, the first 6 carry 19, 23, 24, 1, 1 and 2%, and the other 39 together 29%.", "These are the 8 modes with the largest shares of the heat on this mesh of 441 wavevectors, each with its number of equivalent wavevectors, its frequency, speed and lifetime, and their joint share: branch 3 at q = (1/7, 0, 0), ×6, 26 cm⁻¹, 3.2 km/s, 5.7 ps, 6.8%; branch 3 at q = (1/7, 0, 1/3), ×6, 29 cm⁻¹, 3.1 km/s, 4.3 ps, 4.0%; branch 3 at q = (0, 0, 1/3), ×2, 16 cm⁻¹, 3.8 km/s, 14 ps, 3.7%; branch 3 at q = (0, 1/7, 1/3), ×6, 28 cm⁻¹, 3.1 km/s, 4.0 ps, 3.6%; branch 2 at q = (1/7, 0, 0), ×6, 15 cm⁻¹, 1.9 km/s, 7.9 ps, 3.2%; branch 2 at q = (1/7, 0, 1/3), ×6, 17 cm⁻¹, 2.1 km/s, 7.3 ps, 2.9%; branch 1 at q = (1/7, 0, 0), ×6, 13 cm⁻¹, 1.7 km/s, 7.9 ps, 2.7%; branch 2 at q = (0, 1/7, 1/3), ×6, 18 cm⁻¹, 2.0 km/s, 6.8 ps, 2.7%. The modes nearest Γ also stand for the longer waves that the mesh misses, so their shares, and those of the lowest frequencies, depend on the mesh. The four-phonon rates are sampled at random, so the lifetime and share of a mode that is scattered mostly that way can be far off.", "It would be 17% higher without four-phonon scattering, the same with one isotope of each element, and the same by relaxation times, which treat every collision as resisting the flow. Tunnelling between modes gives 49% of it, or 0.24 W/(m K), which is left out of the shares of the heat above. Our own correction for the longest sound waves, which phono3py's mesh samples poorly, gives 7% of the conductivity. In grains of 100 nm, whose walls scatter every phonon, it is 0.47 W/(m K), or 96% as much. That includes 0.24 W/(m K) of tunnelling, which was calculated again with the walls' scattering added to the modes' widths. Of the heat in those grains, tunnelling aside, half is carried below 33 cm⁻¹ and nine tenths below 163, and the lowest three branches carry 63%. With tunnelling, the conductivity within such a grain is 0.41 W/(m K) along a, 0.41 along b and 0.59 along c. Tunnelling isn't calculated again for the mean values without four-phonon scattering and with one isotope of each element, but is held at 0.24 W/(m K).", "By the fitted force constants, the lowest optical mode at Γ is 45 cm⁻¹, moving the atoms mostly perpendicular to c, with 53% of its kinetic energy on Cs (33% on Cs1 and 20% on Cs2) and 41% on Cl (31% on Cl1 and 11% on Cl2); and the lowest mode of the waves that double the cell, at q = (0, 0, 3/2), is 24 cm⁻¹, moving the atoms mostly perpendicular to c, with 43% of its kinetic energy on Cl (31% on Cl1 and 12% on Cl2), 43% on Cs (31% on Cs1 and 12% on Cs2) and 14% on Mn (14% on Mn2). Under 40 cm⁻¹ the fit can be off by tens of cm⁻¹, and can hide a weak instability. A mode can be low because its atoms are heavy, so these shares needn't show which atom is held most loosely.", "At 600 K its phonons are strongly damped. Heat then also shifts their frequencies, which is left out, and can change the value by a third or more.", "A separate calculation of its harmonic spectrum, by frozen waves, found no imaginary mode at its own wavevectors."]}, "run_times": {"this_property": ["Drawing of randomly displaced supercells: 2 s on 4 vCPUs (Intel Xeon).", "r²SCAN+U+rVV10 single point, 48 runs (spin-polarised): from 16 s (90 atoms, 1 k-point) to 80 s (150 atoms, 2 k-points) on 16 vCPUs (AMD EPYC), summing to 31 min.", "PBEsol+U single point (30 atoms, 16 k-points, spin-polarised): 19 s on 4 vCPUs (AMD EPYC).", "PBEsol+U single point (30 atoms, 50 k-points, spin-polarised): 13 s on 16 vCPUs (AMD EPYC).", "PBEsol+U relaxation (30 atoms, 16 k-points, spin-polarised, 5 steps): 13 s on 16 vCPUs (AMD EPYC).", "PBEsol+U single point with band energies, 2 runs (30 atoms, 50 k-points, spin-polarised): 15 s (bands at 4 k-points) and 44 s (bands at 25 k-points) on 16 vCPUs (AMD EPYC).", "PBEsol+U DFPT permittivity and Born charges with their ground state (30 atoms, 16 k-points, further k-points of its own for the field's response, spin-polarised): 50 s on 16 vCPUs (AMD EPYC).", "phono3py and FourPhonon, phonon Boltzmann transport with three-phonon scattering and randomly sampled four-phonon processes, after a fit of force constants to given forces (15 atoms, 441 three-phonon q-points): 3.5 min on 16 vCPUs (AMD EPYC).", "Together these used 9.9 vCPU-hours."]}}